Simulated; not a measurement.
{"formula": "V2WRu", "space_group": "Fm-3m", "property": "optical response and colour of a metal", "method": {"name": "r²SCAN", "program": "dft", "known_error": "In our tests on 21 metals, its reflectance near 633 nm missed the measured one by 4 percentage points in the median, but by 19 to 28 in copper, TiN and AuAl₂, and in an earlier test by 38 in VN."}, "notes": ["The spectrum is that of independent particles, without local fields or spin–orbit coupling. The free electrons' damping isn't calculated, but taken as 0.1 eV. The transitions between bands are smeared by 0.1 eV, and their lifetimes, which would smooth peaks and dips, are left out.", "A reflectance is a flat surface's at normal incidence, and the colour is that of its mirror reflection in daylight. They and ε are means over polarisations. The film is free-standing and has that mean ε, and the sunlight is AM1.5G. The sphere is far smaller than the wavelength, and a value for a range is a mean over photon energy. The dip is the lowest clear local minimum from 390 to 750 nm, and its place is only rough.", "The lowest plasmon is taken as the first energy at which ε₁ rises through zero with an ε₂ under 2, or under 5 if that zero is sharp. The strongest peak of energy loss can lie far higher. Over 8 eV ε₁ often grazes zero, so the plasmon can be many eV wide, and another zero could have counted. Its energy hasn't been tested against measurement."], "structure": {"cell": {"a": 6.051}, "sites": [["V", "8c", 0.25, 0.25, 0.25], ["W", "4a", 0, 0, 0], ["Ru", "4b", 0.5, 0.5, 0.5]], "relaxed_in": "r²SCAN", "starting_structure": "a calculated one from the Alexandria database"}, "values": {"unscreened_plasma_energy_of_free_electrons_eV": 3.59, "lowest_plasmon_eV": 11.64, "interband_onset_eV": null, "reflectance_percent": {"450 nm": 63, "550 nm": 62, "633 nm": 61, "650 nm": 61}, "permittivity_at_633_nm": {"ε1": 2.7, "ε2": 35}, "dip_in_reflectance": {"wavelength_nm": 670, "reflectance_percent": 61}, "interband_ε2": {"0.5 eV": 83, "0.75 eV": 214, "1 eV": 76, "1.25 eV": 48, "1.5 eV": 38, "2 eV": 36, "3 eV": 29, "5 eV": 15}, "colour_CIELAB": {"L*": 83, "a*": 0, "b*": -1, "C*": 1}, "sunlight_absorbed_by_an_opaque_piece_percent": 32, "daylight_through_a_10_nm_film_percent": 11, "absorption_of_a_small_sphere_in_water_um2_per_um3": {"400 to 700 nm": 8.0, "700 to 1350 nm": 3.1}, "mean_interband_ε2_from_800_to_2500_nm": 96}, "ground_state": {"method": "r²SCAN", "program": "dft", "energy_above_hull_meV_per_atom": 39, "magnetic_order": "none"}, "notes_on_the_results": {"notes": ["The mean ε₁ first rises through zero at 0.31 eV, but with an ε₂ of 125 that is too damped to count as a plasmon. The lowest zero that is sharp, or has little loss, is the plasmon at 11.64 eV.", "Up to 8 eV, the mean ε₂ of the transitions between bands has a local peak of 230 at 0.7 eV. It is already over 1 at 0.3 eV, the lowest energy that is looked at, so no onset is given. A clear window, in which it stays under 1 just above the plasmon, is looked for only where the plasmon lies under 5 eV.", "The absorption of a small sphere of it in water has no strong, clear peak between 0.5 and 5 eV, but rises to 26 μm² per μm³ by 5 eV. The sphere's plasmon needs ε₁ near −3.5 and a small ε₂."]}, "run_times": {"this_property": ["r²SCAN single point with independent-particle optics (4 atoms, 10×10×10 k-mesh, 38 empty bands, k·p interpolation between the k-points): 1.9 min on 4 vCPUs (AMD EPYC)."]}}